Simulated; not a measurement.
{"formula": "Cs2NpI4Cl2", "space_group": "C2/m", "property": "relaxed structure and formation energy", "method": {"name": "r²SCAN+U (U = 1 eV on Np)", "program": "dft", "known_error": "On 18 oxides and halides of Np and Pu in our tests, each left out of the fit of its elements' energies, it missed measured formation enthalpies by 0.04 eV per atom on average, but, partly against estimated enthalpies, it put some halides 0.05 to 0.27 too low."}, "notes": ["A learned potential took the relaxation's first steps, and DFT finished it. No distortion of lower symmetry was looked for, except any that an order of spins or orbitals brings, so the crystal may be unstable against one.", "The values with spin–orbit coupling rest on a further run, with no atom moved and the spins started along c. All the others leave it out.", "The hull is built from a list of measured and predicted phases of these elements, in the same method. Most of those were relaxed by a learned potential and then loosely by DFT, which in a few left the potential's cell as it was.", "The energies of the metals with a U, and of O₂, F₂ and Cl₂, each have a shift that is fitted to measured formation enthalpies.", "In our tests on halides, partly against estimated enthalpies, the method favoured trivalent Np too much, by up to 0.25 eV per atom, which bears on the energy above the hull.", "The formation energy is relative to bcc Cs, Np's fitted energy, solid I₂ and Cl₂'s fitted energy.", "Our list of phases has no other structure of this formula, so none was compared.", "The moments on neptunium are the spins alone, without the orbital moment, which opposes the spin and is usually as large or larger. The real moments on neptunium, and their order, may be quite different, or they may vanish.", "Neptunium has no stable isotope, so this crystal is radioactive.", "Its gap is called direct or indirect in the zone of the magnetic cell, which is twice as large as the crystal's primitive cell and folds its bands.", "The formation energy isn't corrected for spin–orbit coupling.", "In our tests on NpO₂ and PuO₂, the gap in r²SCAN+U was 0.9 to 1.4 eV too narrow (against the measured gaps in McCleskey et al., J. Appl. Phys. 113, 013515, 2013).", "r²SCAN+U can choose the wrong magnetic order, or give one to a crystal that really has none."], "caution": "Some of these results are doubtful; see the notes after them.", "values": {"formation_energy_eV_per_atom": -1.746, "energy_above_hull_meV_per_atom": 23, "band_gap_eV": 1.58, "gap_is_direct": false, "least_direct_gap_eV": 1.62, "density_g_per_cm3": 4.59, "volume_Å3_per_atom": 43.5, "magnetic_order": "antiferromagnetic", "kind_of_order_is_decided_in_this_method": true, "net_moment_μB_per_formula_unit": 0.0, "band_gap_with_spin_orbit_eV": 1.49, "dimensions_of_bonding": 3, "is_polar": false, "nearest_neighbours_Å": {"Np–Cl": 2.58, "Np–I": 3.02, "Cs–Cl": 3.61}, "neighbours": {"Cs": "3 Cl (1 at 3.61 and 2 at 4.24 Å) and 8 I (4 at 4.02, 2 at 4.11 and 2 at 4.15 Å) [1 more Cl at 5.03 Å]", "Np": "2 Cl at 2.58 Å (180° apart) and 4 I at 3.02 Å [NpCl₂I₄ octahedron]", "I": "1 Np at 3.02 Å and 4 Cs (2 at 4.02, 1 at 4.11 and 1 at 4.15 Å)", "Cl": "1 Np at 2.58 Å and 3 Cs (1 at 3.61 and 2 at 4.24 Å)"}, "lowest_mixture_of_other_formulas": [{"formula": "Cs3NpI6", "space_group": "P4_2/m", "share_of_atoms": 0.37, "formation_energy_eV_per_atom": -1.697, "structure_is_by_analogy": true}, {"formula": "NpCl3", "space_group": "P6_3/m", "share_of_atoms": 0.296, "formation_energy_eV_per_atom": -2.461, "structure_is_from": "the Materials Project"}, {"formula": "CsI3", "space_group": "Pnma", "share_of_atoms": 0.222, "formation_energy_eV_per_atom": -0.958, "structure_is_from": "the Materials Project"}, {"formula": "CsI", "space_group": "Pm-3m", "share_of_atoms": 0.111, "formation_energy_eV_per_atom": -1.78, "structure_is_from": "the Materials Project"}], "energy_above_that_mixture_meV_per_atom": 23}, "structure": {"cell": {"a": 13.666, "b": 8.477, "c": 6.829, "beta": 98.2}, "sites": [["Cs", "4i", 0.3393, 0, 0.7036], ["Np", "2a", 0, 0, 0], ["I", "8j", 0.101, 0.2538, 0.7907], ["Cl", "4i", 0.1478, 0, 0.281]], "relaxed_in": "r²SCAN+U (U = 1 eV on Np)", "before_relaxation": {"source": "a calculated one from the Alexandria database", "space_group": "C2/m", "cell": {"a": 13.869, "b": 8.565, "c": 6.997, "beta": 98.85}, "sites": [["Cs", "4i", 0.3367, 0, 0.7083], ["Np", "2a", 0, 0, 0], ["I", "8j", 0.0983, 0.2524, 0.7956], ["Cl", "4i", 0.1466, 0, 0.2762]]}}, "notes_on_the_results": {"notes": ["The lowest orders that were compared lie within 1 meV per magnetic atom of each other, so in this method the crystal would order only below about 10 K, if at all, unless other pairs of spins couple more strongly.", "Occupations of the f shells' natural orbitals, out of 1 for each spin, with U = 1 eV on Np: Np, majority 1.00 × 3, 0.18, 0.17 × 2, 0.00 and minority 0.10, 0.09 × 2, 0.03 × 2, 0.02, 0.00. These 5f orbitals are found without spin–orbit coupling, which would mix them, so the real states are combinations of them.", "The electrons with a U may settle in several states, and this is the lowest that a search found in this cell."]}, "run_times": {"relaxation_and_ground_state": ["The learned potential PET-OMat, first guess at the structure, which DFT may not use (9 atoms): 10 s on 4 vCPUs (AMD EPYC).", "r²SCAN+U single point, 9 runs: from 51 s (9 atoms, 36 k-points, spin-polarised, light settings) to 2.0 min (18 atoms, 15 k-points, spin-polarised, light settings) on 4 vCPUs (Intel Xeon), summing to 10 min.", "r²SCAN+U single point, 5 runs (18 atoms, spin-polarised, light settings): from 22 s to 60 s (both of those: 18 k-points) on 16 vCPUs (Intel Xeon), summing to 2.7 min.", "r²SCAN+U search for the lowest filling of the orbitals, 2 runs (spin-polarised, light settings): 69 s (18 atoms, 4 k-points) and 4.1 min (9 atoms, 9 k-points) on 4 vCPUs (Intel Xeon).", "r²SCAN+U relaxation, 5 runs (spin-polarised): from 79 s (9 atoms, 105 k-points, 2 steps) to 6.8 min (18 atoms, 72 k-points, 2 steps) on 16 vCPUs (Intel Xeon), summing to 17 min.", "r²SCAN+U single point with band energies, 4 runs (18 atoms, spin-polarised): from 67 s (12 k-points, bands at 12 k-points) to 5.2 min (72 k-points, bands at 95 k-points) on 16 vCPUs (Intel Xeon), summing to 14 min.", "r²SCAN+U+SOC single point with band energies (18 atoms, 12 k-points, bands at 12 k-points): 9.1 min on 16 vCPUs (Intel Xeon).", "Together these used 13 vCPU-hours."]}}